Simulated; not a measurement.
{"formula": "Fe2NbAl", "space_group": "P4/mmm", "property": "magnetic ground state among collinear orders", "method": {"name": "r²SCAN", "program": "dft", "known_error": "On metals of V to Ni other than oxides and halides in our tests, it told rightly whether a magnet has a net moment or is an antiferromagnet in 82 of 96, made strong magnets' net moments 14% too large on average, and gave moments to 13 of 22 that have no magnetic order. Its competing phases and elements may have used any of our builds. Put on one zero, their energies agreed within 0.13 meV per atom in nine of ten, but about one magnetic run in fifty ended in another state."}, "notes": ["The moments are spins alone, and a site's is that within a sphere whose radius is about 0.4 of its atom's shortest bond.", "r²SCAN puts the magnetic metals Cr, Fe and Co too low in energy beside many of their compounds, so one that has been made can seem unstable, most of all where that element is among its competing phases.", "Plain r²SCAN's moments in the antiferromagnetic metals that we tested were about right where the measured ones are large, but 1 to 2 μB too high where those are about 2 μB or less. Plain r²SCAN also gives moments, small or large, to many metals that have no magnetic order."], "caution": "Some of these results are doubtful; see the notes after them.", "values": {"magnetic_order": "antiferromagnetic", "kind_of_order_is_decided_in_this_method": true, "net_moment_μB_per_formula_unit": 0.0, "site_moments_μB": {"Fe": [2.15, -2.15]}, "list_of_orders": [{"order": "the ground state's order (spins opposed in none of the Fe–Fe pairs at 2.99 Å and all at 3.04 Å)", "energy_meV_per_magnetic_atom": -229}, {"order": "spins opposed in half of the Fe–Fe pairs at 2.99 Å and none at 3.04 Å", "energy_meV_per_magnetic_atom": -116}, {"order": "spins opposed in all of the Fe–Fe pairs at 2.99 Å and none at 3.04 Å", "energy_meV_per_magnetic_atom": -104}, {"order": "spins opposed in all of the Fe–Fe pairs at 2.99 Å and all at 3.04 Å (0.6 μB on Fe)", "energy_meV_per_magnetic_atom": -68}, {"order": "parallel spins on Fe with Nb opposed", "energy_meV_per_magnetic_atom": 0}]}, "structure": {"cell": {"a": 4.227, "c": 3.038}, "sites": [["Fe", "2e", 0, 0.5, 0.5], ["Nb", "1a", 0, 0, 0], ["Al", "1c", 0.5, 0.5, 0]], "relaxed_in": "r²SCAN", "starting_structure": "a calculated one from the Open Quantum Materials Database"}, "ground_state": {"method": "r²SCAN", "program": "dft", "energy_above_hull_meV_per_atom": 71}, "notes_on_the_results": {"notes": ["By their coarse meshes of k-points, the list's energies can be several meV off.", "Another structure of this formula, one from the Materials Project in space group Fm-3m, lies 54 meV per atom below the crystal.", "Spins are parallel out to 2.99 Å, and opposed in all of the Fe–Fe pairs at 3.04 Å and in none at 4.23 Å. The spins form alternating (001) layers, 3.0 Å apart.", "This is the lowest state found from 22 collinear starts. The list's distances and energies, per Fe, are from rougher runs with fewer k-points, on one structure close to the final one. With the two compared states relaxed and with the full k-points, this state lies 94 meV per Fe below the state without moments. The list leaves out further states, from −64 up."]}}